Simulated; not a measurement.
{"formula": "Ca6TiO8", "space_group": "Fm-3m", "property": "refractive index and optical absorption", "method": {"name": "r²SCAN by independent particles, moved to HSE06's gap, without excitons, local fields, phonons or spin–orbit coupling", "program": "dft", "known_error": "In our tests on 54 crystals with direct gaps over 1.2 eV, it missed the refractive index measured below the gap by 3% on average, while Abbe numbers were about a quarter too high, and absorption near the edge was often only half the measured."}, "notes": ["The onsets share the error of HSE06's gap. In our tests on 35 oxides of early transition metals to which it gave over 4 eV, HSE06's gap was always wider than the measured one, mostly an edge of absorption, by 1.0 eV on average.", "The remaining notes are on the crystal's structure and ground state.", "In a wide-gap oxide of Ti, V, Nb, Ta, Mo or W, the gap in r²SCAN is typically 0 to 15% below the measured edge of absorption, by our tests."], "values": {"refractive_index_at_long_wavelengths": 1.86, "electronic_permittivity": 3.45, "refractive_index_at_589_nm": 1.89, "abbe_number": 34, "onset_of_direct_absorption_at_1_per_μm_eV": 5.21, "onset_above_band_gap_eV": 0.01, "onset_of_direct_absorption_at_10_per_μm_eV": 5.45, "direct_absorption_at_589_nm_per_μm": 0, "efficiency_of_an_ideal_solar_cell_0.5_μm_thick_by_direct_absorption_percent": 0.0}, "structure": {"cell": {"a": 9.416}, "sites": [["Ca", "24d", 0, 0.25, 0.25], ["Ti", "4a", 0, 0, 0], ["O", "8c", 0.25, 0.25, 0.25], ["O", "24e", 0.2131, 0, 0]], "relaxed_in": "r²SCAN", "starting_structure": "a calculated one from the Alexandria database"}, "ground_state": {"method": "r²SCAN", "program": "dft", "energy_above_hull_meV_per_atom": 15, "magnetic_order": "none"}, "notes_on_the_results": {"notes": ["Every transition is moved up by 1.22 eV, which makes the least direct gap 5.20 eV, as in HSE06. That is also its band gap.", "The transition across r²SCAN's least direct gap, at Γ, is weak: its Kane energy 2|p|²/m is 0.31 eV, as a mean over polarisations. Several states lie at each end, and the Kane energy is summed over those at one end. The first transition at that point whose mean Kane energy is 1 eV or more lies 0.40 eV higher.", "Up to 12 eV, the mean ε₂, smoothed, has 6 peaks, of which the lowest in energy and the most prominent are 3.6 at 5.7 eV, 3.1 at 6.4 eV, 3.3 at 7.3 eV and 5.3 at 11.3 eV."]}, "run_times": {"this_property": ["HSE06 single point with band energies (15 atoms, 3×3×3 k-mesh, bands at 1 k-point): 18 s on 16 vCPUs (AMD EPYC).", "r²SCAN single point with independent-particle optics, 2 runs (15 atoms, 5×5×5 k-mesh): 7 s (1 k-point for the optics, 62 empty bands) and 52 s (81 empty bands) on 4 vCPUs (AMD EPYC).", "Together these used 8.7 vCPU-minutes."]}}